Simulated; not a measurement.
{"formula": "Ti2V4C3S3", "space_group": "C2/c", "property": "Bader charges", "method": {"name": "r²SCAN, with Bader's analysis of the density", "program": "our DFT code", "known_error": "In our tests on over 100 crystals, our DFT code's and VASP's mean charges of an element differed by 0.01 e in the median, and by about 0.3 e at most, in perchlorates, where our DFT code's match a calculation with all the electrons."}, "notes": ["A Bader charge is not an oxidation state: in a salt it's usually smaller, and in an alloy it also counts how the atoms share the space.", "Our own script averages the atoms' charges, and gives any maximum of the density on a bond between two like atoms of a non-metal or metalloid to those atoms.", "Electrons between the atoms, as in an electride, count as an atom's unless the density has a maximum there."], "caution": "The crystal's structure or ground state is in some doubt; see the notes after the results.", "structure": {"cell": {"a": 9.486, "b": 5.481, "c": 11.255, "beta": 106.27}, "sites": [["Ti", "8f", 0.0503, 0.0833, 0.8991], ["V", "8f", 0.1145, 0.4185, 0.0922], ["V", "8f", 0.2183, 0.4159, 0.4077], ["C", "4c", 0.25, 0.25, 0], ["C", "8f", 0.0831, 0.2503, 0.5], ["S", "4e", 0, 0.5737, 0.25], ["S", "8f", 0.1715, 0.0886, 0.2497]], "relaxed_in": "r²SCAN", "starting_structure": "a calculated one from the Open Quantum Materials Database"}, "values": {"mean_charges_e": {"Ti": 1.67, "V": 1.43, "C": -1.84, "S": -1.19}, "mean_basin_volumes_Å3": {"Ti": 8.3, "V": 8.6, "C": 11.9, "S": 18.0}}, "ground_state": {"method": "r²SCAN", "program": "our DFT code", "energy_above_hull_meV_per_atom": 68, "magnetic_order": "antiferromagnetic", "kind_of_order_is_decided_in_this_method": false}, "notes_on_the_results": {"notes": ["The remaining notes are on the crystal's structure and ground state.", "The magnetic order is undecided, since the lowest states are too close to rank with confidence. Only some starts reach its moments, and DFT often gives such a metal moments that the real one lacks, so this one's may not be real."]}, "run_times": {"this_property": ["Our DFT code, r²SCAN single point with Bader charges (24 atoms, 324 k-points, spin-polarised): 2.0 min on 16 vCPUs (AMD EPYC)."]}}